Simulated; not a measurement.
{"formula": "Ag2Ga2Bi", "space_group": "P4/mbm", "property": "plasma frequency and Fermi velocity", "method": {"name": "r²SCAN", "program": "The DFT code and BoltzTraP2 26.3.1", "known_error": "In our tests on 28 metals, its plasma frequencies missed the measured ones by 13% in the median and were mostly too high, most of all in the magnets Fe and FeSn, at 1.7 and 2.6 times the measured."}, "notes": ["BoltzTraP2 interpolated the bands from 1665 irreducible k-points. The sums over the Fermi surface are at 300 K, without spin–orbit coupling. The plasma frequency is Drude's, unscreened. All electrons are taken to have one mean free path λ, which isn't calculated. Correlations that make electrons heavier are left out."], "structure": {"cell": {"a": 7.994, "c": 3.222}, "sites": [["Ag", "4g", 0.1282, 0.6282, 0], ["Ga", "4h", 0.3319, 0.8319, 0.5], ["Bi", "2a", 0, 0, 0]], "relaxed_in": "r²SCAN", "starting_structure": "a calculated one from the Alexandria database"}, "values": {"plasma_frequency_eV": 6.5, "rms_fermi_velocity_1e5_m_per_s": 9.35, "resistivity_times_mean_free_path_1e-16_ohm_m2": 11.5, "lowest_plasma_frequency_eV": 6.05, "highest_plasma_frequency_eV": 7.31, "resistivity_times_mean_free_path_along_best_axis_1e-16_ohm_m2": 9.64, "resistivity_times_mean_free_path_along_worst_axis_1e-16_ohm_m2": 12.7}, "ground_state": {"method": "r²SCAN", "program": "dft", "energy_above_hull_meV_per_atom": 187, "magnetic_order": "none"}, "notes_on_the_results": {"notes": ["The plasma frequency is 6.05 eV in the ab plane and 7.31 along c, with a root mean square of 6.50. On their own k-mesh, these sums have 0.38 states per eV and atom at the Fermi level.", "The resistivity times λ is 12.7 × 10⁻¹⁶ Ω m² in the ab plane and 9.64 along c, with a harmonic mean of 11.5."]}, "run_times": {"this_property": ["r²SCAN single point with band energies (10 atoms, 216 k-points, bands at 48 k-points): 28 s on 4 vCPUs (Intel Xeon).", "r²SCAN single point with band energies, 9 runs (10 atoms, 216 k-points): from 9 s (bands at 110 k-points) to 39 s (bands at 833 k-points) on 16 vCPUs (Intel Xeon), summing to 4.2 min.", "BoltzTraP2, band interpolation and Boltzmann transport, 5 runs (10 atoms): from 13 s (7 bands, 265 irreducible k-points) to 49 s (7 bands, 1,665 irreducible k-points) on 4 vCPUs (AMD EPYC), summing to 1.9 min.", "Together these used 76 vCPU-minutes."]}}